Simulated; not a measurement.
{"series": "Loss of an alkene from X in CdX2, in the gas", "what_changes": "the ligand X", "about": "These values are gathered from the members' own records, and the series may have further members that aren't given here. A pair of members is compared in the methods that have both. The methods disagree on it if two put it in opposite orders, each by more than any stated margin, and it's otherwise too close to tell if one is within that margin. Signs are counted likewise. A percentage is null where the mean size is within the margin. Agreement between methods doesn't show that they're right.", "quantities": [{"quantity": "the reaction's enthalpy at 298 K, in kJ/mol", "methods_and_checks": ["Single points, in Gaussian bases, on PBE0-D3(BJ) structures, with shared vibrational and spin–orbit terms. CCSD(T) is in a triple-zeta basis, with MP2's correction to quadruple zeta. A member may never have been made. The check that follows covers only the members that are marked as within it. On 16 measured enthalpies of reductive elimination (of H2, CH4, SiH4 or a halogen, mostly from groups 13 and 14), ωB97M-V is off by a mean of 11 kJ/mol (3.7%), and passes the marks that were set beforehand."], "members": [{"member": "Cd(NEtMe)2 (X = NEtMe, ethylmethylamido)", "ωB97M-V": 82.7, "PBE0-D3(BJ)": 96.4, "r²SCAN-D4": 89.6, "ωB97M(2)": 85.7, "CCSD(T)": 80.5}, {"member": "Cd(NEt2)2 (X = NEt2, diethylamido)", "ωB97M-V": 83.2, "PBE0-D3(BJ)": 96.7, "r²SCAN-D4": 89.7, "ωB97M(2)": 85.8, "CCSD(T)": 80.4}, {"member": "Cd(OEt)2 (X = OEt, ethoxo)", "ωB97M-V": 50.8, "PBE0-D3(BJ)": 65.0, "r²SCAN-D4": 60.3, "ωB97M(2)": 52.2, "CCSD(T)": 47.8}, {"member": "Cd(OiPr)2 (X = OiPr, isopropoxo)", "ωB97M-V": 60.0, "PBE0-D3(BJ)": 70.0, "r²SCAN-D4": 67.8, "ωB97M(2)": 62.6, "CCSD(T)": 59.7}, {"member": "Cd(OtBu)2 (X = OtBu, tert-butoxo)", "ωB97M-V": 61.7, "PBE0-D3(BJ)": 66.9, "r²SCAN-D4": 66.8, "ωB97M(2)": 65.3, "CCSD(T)": 63.7}], "agreement": {"margin": 4.0, "all methods": {"on_each_member's_sign": {"agree": 5, "disagree": 0}, "on_each_pair's_order": {"agree": 7, "disagree": 0, "too_close_to_tell": 3}}, "PBE0-D3(BJ) against ωB97M-V": {"on_each_member's_sign": {"agree": 5, "disagree": 0}, "on_each_pair's_order": {"agree": 7, "disagree": 0, "too_close_to_tell": 3}, "mean_difference": 11.3, "mean_absolute_difference_as_percent_of_the_mean_size": 16.7, "mean_absolute_difference_in_changes_between_members_as_percent_of_their_mean_size": 24.8}, "r²SCAN-D4 against ωB97M-V": {"on_each_member's_sign": {"agree": 5, "disagree": 0}, "on_each_pair's_order": {"agree": 8, "disagree": 0, "too_close_to_tell": 2}, "mean_difference": 7.16, "mean_absolute_difference_as_percent_of_the_mean_size": 10.6, "mean_absolute_difference_in_changes_between_members_as_percent_of_their_mean_size": 11.5}, "ωB97M(2) against ωB97M-V": {"on_each_member's_sign": {"agree": 5, "disagree": 0}, "on_each_pair's_order": {"agree": 8, "disagree": 0, "too_close_to_tell": 2}, "mean_difference": 2.64, "mean_absolute_difference_as_percent_of_the_mean_size": 3.9, "mean_absolute_difference_in_changes_between_members_as_percent_of_their_mean_size": 5.5}, "CCSD(T) against ωB97M-V": {"on_each_member's_sign": {"agree": 5, "disagree": 0}, "on_each_pair's_order": {"agree": 8, "disagree": 0, "too_close_to_tell": 2}, "mean_difference": -1.26, "mean_absolute_difference_as_percent_of_the_mean_size": 3.0, "mean_absolute_difference_in_changes_between_members_as_percent_of_their_mean_size": 14.3}}}, {"quantity": "the saddle point's enthalpy over the separate reactants at 298 K, in kJ/mol", "methods_and_checks": ["Single points, in Gaussian bases, on PBE0-D3(BJ) structures, with shared vibrational and spin–orbit terms. CCSD(T) is in a triple-zeta basis, with MP2's correction to quadruple zeta. A member may never have been made. The check that follows covers only the members that are marked as within it. A check on 9 measured activation energies (of β-hydride elimination from alkyls of B, Al and Ga, and of the decay of SiH4, Si2H6 and GeH4) missed its marks, as only 5 gave a saddle in PBE0. With ωB97M-V added for such saddles, 9 of the same cases give one, and ωB97M-V is off by a mean of 10 kJ/mol (6.3%), and most on Si2H6, whose saddle lies under its products. Its changes between like molecules are 83% off, and too few are clear for a verdict."], "members": [{"member": "Cd(NEtMe)2 (X = NEtMe, ethylmethylamido)", "ωB97M-V": 253.1, "PBE0-D3(BJ)": 239.4, "r²SCAN-D4": 231.1, "ωB97M(2)": 252.5, "CCSD(T)": 247.7}, {"member": "Cd(NEt2)2 (X = NEt2, diethylamido)", "ωB97M-V": 254.0, "PBE0-D3(BJ)": 240.4, "r²SCAN-D4": 233.0, "ωB97M(2)": 253.3, "CCSD(T)": 248.6}, {"member": "Cd(OEt)2 (X = OEt, ethoxo)", "ωB97M-V": 243.9, "PBE0-D3(BJ)": 229.7, "r²SCAN-D4": 219.8, "ωB97M(2)": 244.1, "CCSD(T)": 242.5}, {"member": "Cd(OiPr)2 (X = OiPr, isopropoxo)", "ωB97M-V": 249.7, "PBE0-D3(BJ)": 236.7, "r²SCAN-D4": 226.3, "ωB97M(2)": 250.3, "CCSD(T)": 249.8}, {"member": "Cd(OtBu)2 (X = OtBu, tert-butoxo)", "ωB97M-V": 248.5, "PBE0-D3(BJ)": 236.5, "r²SCAN-D4": 225.1, "ωB97M(2)": 249.1, "CCSD(T)": 250.2}], "agreement": {"margin": 4.0, "all methods": {"on_each_member's_sign": {"agree": 5, "disagree": 0}, "on_each_pair's_order": {"agree": 4, "disagree": 0, "too_close_to_tell": 6}}, "PBE0-D3(BJ) against ωB97M-V": {"on_each_member's_sign": {"agree": 5, "disagree": 0}, "on_each_pair's_order": {"agree": 4, "disagree": 0, "too_close_to_tell": 6}, "mean_difference": -13.3, "mean_absolute_difference_as_percent_of_the_mean_size": 5.3, "mean_absolute_difference_in_changes_between_members_as_percent_of_their_mean_size": 20.6}, "r²SCAN-D4 against ωB97M-V": {"on_each_member's_sign": {"agree": 5, "disagree": 0}, "on_each_pair's_order": {"agree": 7, "disagree": 0, "too_close_to_tell": 3}, "mean_difference": -22.8, "mean_absolute_difference_as_percent_of_the_mean_size": 9.1, "mean_absolute_difference_in_changes_between_members_as_percent_of_their_mean_size": 30.6}, "ωB97M(2) against ωB97M-V": {"on_each_member's_sign": {"agree": 5, "disagree": 0}, "on_each_pair's_order": {"agree": 5, "disagree": 0, "too_close_to_tell": 5}, "mean_difference": 0.02, "mean_absolute_difference_as_percent_of_the_mean_size": 0.2, "mean_absolute_difference_in_changes_between_members_as_percent_of_their_mean_size": 15.3}, "CCSD(T) against ωB97M-V": {"on_each_member's_sign": {"agree": 5, "disagree": 0}, "on_each_pair's_order": {"agree": 4, "disagree": 0, "too_close_to_tell": 6}, "mean_difference": -2.08, "mean_absolute_difference_as_percent_of_the_mean_size": 1.1, "mean_absolute_difference_in_changes_between_members_as_percent_of_their_mean_size": 79.4}}}]}